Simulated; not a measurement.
{"material": "amorphous Si₃N₄", "defect": "interstitial Pt", "method": "These results are calculated by density functional theory, in the hybrid HSE06 unless a key names another functional. The film is modelled by 6 periodic cells, with no surface, which were chosen from 32 for a low energy, a wide gap and few dangling bonds. First learned NEP potentials quenched them from the melt at about 20 K/ps and a chosen density, with springs against gas molecules, and the learned PET-MAD-S 1.6 annealed those. r²SCAN then aged each by keeping whichever of over 100 local disturbances lowered it, and r²SCAN+rVV10 relaxed it to zero stress. Plain r²SCAN then relaxed its atoms once more. Each site is a random hollow of a cell. The film only relaxes about the defect, and isn't melted or annealed with it, so an impurity that was there during growth may be bonded otherwise. The search can move the defect by a bond or more, and to another place at each charge. Our plane-wave PAW DFT code relaxed each charge at fixed volume and spin, first in r²SCAN (500 eV) from distorted starts and from the neighbouring charges' structures, and then in HSE06 (450 eV) from the best of those, at Γ. Spin–orbit coupling and zero-point motion are left out. Charged cells have Kumagai and Oba's correction, and vertical levels that of Gake et al., both in our own code, with the film's dielectric constants from perturbation theory in r²SCAN, at Γ in one to three of its cells.", "known_error": "In our tests, mostly on vacancies, H and main-group guests in oxides and nitrides, a site's thermodynamic level in HSE06 moved by 0.05 eV in VASP at the same structures (root mean square), by 0.2 in a cell four times as large, and by 0.2 with 60% more starts, which moved a mean of six sites by 0.1. Most hardly moved, and a few by 1 eV or more. Those starts moved HSE06's vertical levels by 0.4 eV, and formation energies in both HSE06 and r²SCAN by 0.2, apart from two sites in Si₃N₄. Where we compared them, HSE06's gaps of such cells lay from about 1.5 eV under measured ones (SiO₂ and AlN) to about 1 over (Nb₂O₅), so whether a level near an edge is in a real film's gap isn't settled.", "check_against_measurements": "We found no measured level of an identified defect in an amorphous nitride. In HSE06, eleven vertical levels in amorphous oxides were 0.9 eV from measured absorption, photoemission and detrapping energies (root mean square), which misses our bar of 0.6, though an absorption also has the attraction that these leave out. The error in a change was 1.2 eV, against 2.1 for predicting none. HSE06's thermodynamic levels in two silicate glasses failed against redox potentials in melts: under 80% of pairs were in order, and changes were worse than predicting none. A melt compensates each charge and these cells don't, and the errors follow the defect's charge, by about 1 eV for each unit.", "definitions": "A level is the Fermi level at which two relaxed charges are equal in energy, whatever barrier lies between them. A vertical level keeps the atoms of its first charge, and has no attraction between electron and hole. Each method's edges are its own highest filled and lowest empty levels of the same cell with nothing added. They can be tail states, and they and the film's own traps can lie on the miscoordinated atoms that a fast quench leaves. U is the level at which a charge gains an electron less that at which it loses one. It is given only at sites where every carrier is on or beside the defect, and the spin on the Pt changes in both steps with no bond between anions made or broken, so its mean needn't be the difference of the mean levels. A carrier counts as spread if under about half of it lies in a sphere of 15 atoms' volume. So small a cell can't hold a shallow, hydrogen-like state. A state with no unpaired electron is spin-restricted. Each method has its own state of each charge, which is the lowest that it found, except that one with a spread carrier has to be 0.7 eV lower to count, and one with a carrier trapped elsewhere 0.5 eV. Charges that weren't tried can be lower, as the film itself can trap further carriers. A bond is any contact within 0.45 Å of the covalent radii's sum that no third atom bridges at over 80°. Formation energies have the Fermi level at the method's own valence edge, and exchange atoms with fcc Pt. They leave out what the glass itself gained, where undoing the defect shows a gain. If the Pt held all the change, its formal valence would be the charge. An atom's spin or share is that in its Voronoi cell.", "charges_tried": ["+3", "+2", "+1", "0", "−1"], "charges_left_out_as_too_large_for_the_cell": ["+4"], "site": "4 of 6", "place_angstrom": [9.29, 8.12, 3.87], "the_host_cells_atoms_by_number_of_bonds_in_r2scan": {"N": {"2": 3, "3": 56, "4": 5}, "Si": {"4": 46, "5": 2}}, "structure_before_relaxing_made_from_the_r2scan_host": {"lattice_angstrom": [[10.895, -0.11, -0.23], [-0.111, 10.593, 0.037], [-0.231, 0.037, 10.568]], "positions_angstrom": {"N1": [8.18, 4.23, 0.93], "N2": [6.52, 0.1, 9.46], "N3": [7.82, 9.2, 4.79], "N4": [3.16, 2.53, 0.58], "N5": [0.16, 4.86, 8.09], "N6": [5.73, 0.32, 6.84], "N7": [5.23, 3.56, 2.25], "N8": [5.9, 0.13, 4.06], "N9": [1.57, 10.33, 7.78], "N10": [7.11, 6.58, 0.59], "N11": [5.29, 4.15, 7.15], "N12": [2.09, 9.65, 10.44], "N13": [7.27, 9.54, 2.02], "N14": [4.32, 7.58, 6.56], "N15": [3.23, 3.65, 5.17], "N16": [2.48, 4.24, 2.72], "N17": [7.47, 2.34, 8.16], "N18": [1.25, 0.19, 2.22], "N19": [9.86, 2.35, 6.88], "N20": [9.54, 6.27, 9.98], "N21": [8.59, 1.46, 0.4], "N22": [4.88, 6.47, 9.06], "N23": [1.02, 7.09, 6.51], "N24": [9.58, 3.28, 4.01], "N25": [4.81, 5.26, 4.49], "N26": [6.9, 1.74, 2.34], "N27": [1.92, 1.7, 6.45], "N28": [6.91, 8.38, 7.76], "N29": [8.71, 10.39, 7.96], "N30": [4.51, 9.2, 8.72], "N31": [4.66, 8.19, 0.63], "N32": [4.71, 6.1, 1.79], "N33": [8.92, 7.16, 2.11], "N34": [7.29, 5.13, 8.63], "N35": [2.18, 9.92, 4.8], "N36": [9.76, 3.53, 9.56], "N37": [10.87, 2.75, 1.55], "N38": [7.17, 5.26, 3.31], "N39": [8.37, 8.78, 10.25], "N40": [5.85, 2.62, 10.38], "N41": [7.79, 4.11, 5.99], "N42": [1.22, 1.8, 4.05], "N43": [1.27, 2.48, 8.97], "N44": [5.33, 8.03, 3.6], "N45": [9.33, 7.93, 6.5], "N46": [3.6, 4.05, 9.38], "N47": [-0.28, 8.82, 8.97], "N48": [2.66, 8.55, 2.48], "N49": [1.31, 4.8, 0.21], "N50": [10.42, 10.21, 5.78], "N51": [2.99, 6.85, 4.39], "N52": [9.47, 0.51, 3.03], "N53": [5.72, 2.46, 4.88], "N54": [2.82, 5.52, 7.28], "N55": [0.02, 5.5, 2.73], "N56": [2.38, 7.81, 8.79], "N57": [3.78, 1.49, 3.0], "N58": [8.13, 1.24, 5.53], "N59": [3.88, 1.31, 8.79], "N60": [9.49, 5.95, 4.81], "N61": [0.95, 4.51, 5.32], "N62": [0.29, 7.95, 4.06], "N63": [0.25, 8.2, 1.18], "N64": [6.75, 6.78, 5.57], "Si65": [7.53, 9.54, 8.91], "Si66": [2.08, 3.61, 10.06], "Si67": [6.29, 0.96, 5.51], "Si68": [5.5, 5.11, 2.94], "Si69": [5.27, 7.87, 7.98], "Si70": [10.62, 7.15, 2.35], "Si71": [8.03, 5.71, 1.96], "Si72": [4.94, 7.01, 5.02], "Si73": [5.34, 6.65, 0.23], "Si74": [1.35, 0.1, 6.06], "Si75": [7.65, 8.09, 6.18], "Si76": [7.79, 5.53, 4.99], "Si77": [4.2, 5.05, 8.19], "Si78": [5.13, 0.16, 8.33], "Si79": [10.46, 7.28, 5.35], "Si80": [6.63, 3.06, 1.33], "Si81": [-0.21, 3.17, 8.38], "Si82": [4.85, 3.74, 5.55], "Si83": [8.1, 0.59, 1.91], "Si84": [1.75, 2.88, 5.28], "Si85": [2.38, 0.58, 3.5], "Si86": [2.02, 8.28, 4.08], "Si87": [7.11, 1.65, 9.69], "Si88": [3.44, 8.7, 9.91], "Si89": [10.62, 5.05, 9.49], "Si90": [6.99, 3.97, 7.55], "Si91": [8.9, 2.9, 5.45], "Si92": [9.89, 9.35, 7.28], "Si93": [9.53, 2.9, 0.5], "Si94": [7.93, 5.56, 10.0], "Si95": [7.91, 8.21, 1.15], "Si96": [9.12, -0.08, 4.68], "Si97": [0.98, 4.37, 1.87], "Si98": [1.35, 9.15, 8.96], "Si99": [4.19, 7.75, 2.26], "Si100": [2.68, 7.22, 7.19], "Si101": [3.54, 2.98, 2.14], "Si102": [11.0, 1.32, 2.58], "Si103": [2.93, 5.1, 4.26], "Si104": [5.48, 1.63, 3.37], "Si105": [6.51, 9.3, 3.63], "Si106": [1.56, 9.36, 1.39], "Si107": [1.18, 5.39, 6.84], "Si108": [2.27, 1.35, 8.1], "Si109": [10.42, 4.69, 4.07], "Si110": [8.53, 1.32, 7.27], "Si111": [9.9, 7.98, 10.1], "Si112": [4.21, 2.55, 9.93], "Pt113": [9.29, 8.12, 3.87]}}, "gap_in_hse06_ev": 4.14, "gap_in_r2scan_ev": 3.26, "levels": [{"charges": "+3/+2", "above_valence_edge_in_hse06_ev": -0.22, "below_conduction_edge_in_hse06_ev": 4.36, "above_valence_edge_in_r2scan_ev": -0.73, "notes_on_hse06": ["Here it lies below the valence edge, so charge +3 is at best metastable.", "Here a carrier lies mainly on the film's atoms beyond the defect's first neighbours at charge +3, in a trap that the film has anyway or that the defect made."]}, {"charges": "+2/+1", "above_valence_edge_in_hse06_ev": 1.11, "below_conduction_edge_in_hse06_ev": 3.03, "above_valence_edge_in_r2scan_ev": 0.4}, {"charges": "+1/0", "above_valence_edge_in_hse06_ev": 0.3, "below_conduction_edge_in_hse06_ev": 3.84, "above_valence_edge_in_r2scan_ev": -0.19}, {"charges": "0/−1", "above_valence_edge_in_hse06_ev": 3.31, "below_conduction_edge_in_hse06_ev": 0.82, "above_valence_edge_in_r2scan_ev": 2.57}, {"charges": "+2/0", "above_valence_edge_in_hse06_ev": 0.7, "below_conduction_edge_in_hse06_ev": 3.44, "above_valence_edge_in_r2scan_ev": 0.1}], "vertical_levels": [{"from_charge": "+2", "to_charge": "+1", "above_valence_edge_in_hse06_ev": 2.08, "below_conduction_edge_in_hse06_ev": 2.06}, {"from_charge": "+1", "to_charge": "0", "above_valence_edge_in_hse06_ev": 1.24, "below_conduction_edge_in_hse06_ev": 2.9}, {"from_charge": "−1", "to_charge": "0", "above_valence_edge_in_hse06_ev": 1.72, "below_conduction_edge_in_hse06_ev": 2.42}], "u_by_charge_in_hse06_ev": {"+1": -0.81, "0": 3.02}, "states_in_hse06": [{"charge": "+3", "unpaired_electrons": 1, "carriers": "some trapped elsewhere in the film", "formation_energy_in_r2scan_ev": 1.86, "correction_included_in_hse06_ev": 2.7, "bonds_of_the_added_Pt": "N at 2.01, N at 2.03, N at 2.15 Å", "atoms_with_most_spin": [{"atom": "N6", "spin": 0.76, "from_the_added_atom_angstrom": 6.7, "bonds": "Si at 1.65, Si at 1.69 Å"}, {"atom": "N17", "spin": 0.11, "from_the_added_atom_angstrom": 6.0, "bonds": "Si at 1.72, Si at 1.73, Si at 1.83 Å"}], "unpaired_electrons_tried_in_either_method": [1, 3], "starts": {"HSE06": 2, "r²SCAN": 31}, "largest_force_ev_per_angstrom": 0.009, "relaxed_positions_of_atoms_that_moved_over_0.15_angstrom": {"N6": [5.86, 0.41, 6.93], "N13": [7.47, 9.53, 2.1], "N18": [1.23, 0.02, 2.13], "N37": [10.77, 2.9, 1.63], "N52": [9.39, 0.71, 3.16], "N63": [0.16, 8.31, 1.26], "Si85": [2.17, 0.62, 3.46], "Si102": [10.5, 2.11, 3.13], "Si106": [1.71, 9.26, 1.34], "Pt113": [10.13, 9.82, 2.09]}}, {"charge": "+2", "unpaired_electrons": 0, "carriers": "on or beside the defect", "lowest_of_the_charges_tried_at_fermi_levels": "below 0.70 eV", "formation_energy_in_r2scan_ev": 1.13, "correction_included_in_hse06_ev": 1.45, "bonds_of_the_added_Pt": "N at 2.02, N at 2.03, N at 2.15 Å", "other_minima": [{"uncorrected_energy_over_this_in_hse06_ev": 0.95, "unpaired_electrons": 2, "carriers": "some trapped elsewhere in the film"}], "unpaired_electrons_tried_in_either_method": [0, 2], "starts": {"HSE06": 2, "r²SCAN": 31}, "largest_force_ev_per_angstrom": 0.045, "relaxed_positions_of_atoms_that_moved_over_0.15_angstrom": {"N13": [7.5, 9.53, 2.1], "N18": [1.23, 0.02, 2.14], "N37": [10.77, 2.9, 1.63], "N52": [9.39, 0.71, 3.16], "N63": [0.16, 8.31, 1.26], "Si85": [2.18, 0.62, 3.46], "Si102": [10.5, 2.11, 3.13], "Si106": [1.71, 9.26, 1.35], "Pt113": [10.12, 9.82, 2.1]}}, {"charge": "+1", "unpaired_electrons": 1, "carriers": "on or beside the defect", "formation_energy_in_r2scan_ev": 1.53, "correction_included_in_hse06_ev": 0.56, "bonds_of_the_added_Pt": "N at 2.04, N at 2.11, N at 2.15, Si at 2.37 Å", "atoms_with_most_spin": [{"atom": "Pt113", "spin": 0.3}, {"atom": "N18", "spin": 0.22, "from_the_added_atom_angstrom": 2.1, "bonds": "Si at 1.68, Si at 1.70, Pt at 2.11 Å"}, {"atom": "N13", "spin": 0.15, "from_the_added_atom_angstrom": 3.0, "bonds": "Si at 1.70, Si at 1.77, Si at 1.78 Å"}, {"atom": "Si95", "spin": 0.13, "from_the_added_atom_angstrom": 2.4, "bonds": "N at 1.70, N at 1.70, N at 1.73, Pt at 2.37 Å"}], "unpaired_electrons_tried_in_either_method": [1, 3], "starts": {"HSE06": 1, "r²SCAN": 23}, "largest_force_ev_per_angstrom": 0.018, "relaxed_positions_of_atoms_that_moved_over_0.15_angstrom": {"N10": [7.06, 6.33, 0.49], "N13": [7.23, 9.67, 2.09], "N18": [1.4, 0.1, 2.07], "N34": [7.44, 5.17, 8.5], "N37": [10.8, 2.88, 1.63], "N48": [2.69, 8.38, 2.44], "N52": [9.41, 0.69, 3.15], "Si85": [2.24, 0.65, 3.44], "Si95": [8.33, 8.61, 1.36], "Si102": [10.53, 2.09, 3.12], "Si106": [1.75, 9.28, 1.33], "Pt113": [10.22, 9.84, 2.07]}}, {"charge": "0", "unpaired_electrons": 0, "carriers": "on or beside the defect", "lowest_of_the_charges_tried_at_fermi_levels": "above 0.70 eV and below 3.31 eV", "formation_energy_in_r2scan_ev": 1.34, "bonds_of_the_added_Pt": "N at 2.07, N at 2.15, N at 2.15, Si at 2.24 Å", "unpaired_electrons_tried_in_either_method": [0, 2], "starts": {"HSE06": 1, "r²SCAN": 25}, "largest_force_ev_per_angstrom": 0.028, "relaxed_positions_of_atoms_that_moved_over_0.15_angstrom": {"N10": [7.04, 6.26, 0.48], "N13": [7.13, 9.68, 2.07], "N18": [1.5, 0.11, 2.09], "N34": [7.46, 5.16, 8.5], "N37": [10.81, 2.88, 1.63], "N48": [2.68, 8.35, 2.44], "N52": [9.42, 0.67, 3.14], "Si95": [8.41, 8.73, 1.44], "Si102": [10.54, 2.07, 3.12], "Si106": [1.76, 9.3, 1.34], "Pt113": [10.25, 9.89, 1.96]}}, {"charge": "−1", "unpaired_electrons": 1, "carriers": "on or beside the defect", "lowest_of_the_charges_tried_at_fermi_levels": "above 3.31 eV", "formation_energy_in_r2scan_ev": 3.92, "correction_included_in_hse06_ev": -0.15, "bonds_of_the_added_Pt": "N at 2.10, N at 2.20, Si at 2.26, Si at 2.44 Å", "atoms_with_most_spin": [{"atom": "Pt113", "spin": 0.51}, {"atom": "N52", "spin": 0.15, "from_the_added_atom_angstrom": 2.2, "bonds": "Si at 1.74, Si at 1.75, Si at 1.86, Pt at 2.20 Å"}, {"atom": "N63", "spin": 0.14, "from_the_added_atom_angstrom": 2.6, "bonds": "Si at 1.78, Si at 1.78, Si at 1.82 Å"}], "unpaired_electrons_tried_in_either_method": [1], "starts": {"HSE06": 1, "r²SCAN": 33}, "largest_force_ev_per_angstrom": 0.039, "relaxed_positions_of_atoms_that_moved_over_0.15_angstrom": {"N10": [7.04, 6.28, 0.48], "N13": [7.14, 9.64, 2.09], "N18": [1.5, 0.07, 2.06], "N21": [8.49, 1.59, 0.41], "N34": [7.42, 5.15, 8.51], "N37": [10.79, 2.88, 1.64], "N39": [8.3, 8.64, 10.23], "N48": [2.7, 8.36, 2.45], "N52": [9.34, 0.76, 3.3], "N63": [0.36, 8.03, 1.1], "Si71": [7.97, 5.82, 1.86], "Si95": [8.47, 8.8, 1.4], "Si96": [9.04, -0.06, 4.81], "Si102": [10.51, 2.05, 3.14], "Si106": [1.71, 9.23, 1.32], "Pt113": [10.22, 10.17, 1.77]}}]}